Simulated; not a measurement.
{"formula": "CaMnSb3", "space_group": "Pbcm", "property": "magnetic ground state among collinear orders", "method": {"name": "r²SCAN", "program": "dft", "known_error": "On metals of V to Ni other than oxides and halides in our tests, it told rightly whether a magnet has a net moment or is an antiferromagnet in 82 of 96, made strong magnets' net moments 14% too large on average, and gave moments to 13 of 22 that have no magnetic order. Its competing phases and elements may have used any of our builds. Put on one zero, their energies agreed within 0.13 meV per atom in nine of ten, but about one magnetic run in fifty ended in another state."}, "notes": ["The moments are spins alone, and a site's is that within a sphere whose radius is about 0.4 of its atom's shortest bond.", "The values with spin–orbit coupling rest on a further run, with no atom moved and the spins started along c. All the others leave it out.", "Plain r²SCAN's moments in the antiferromagnetic metals that we tested were about right where the measured ones are large, but 1 to 2 μB too high where those are about 2 μB or less. Plain r²SCAN also gives moments, small or large, to many metals that have no magnetic order."], "caution": "Some of these results are doubtful; see the notes after them.", "structure": {"cell": {"a": 13.436, "b": 6.108, "c": 6.285}, "sites": [["Ca", "4d", 0.1858, 0.0062, 0.25], ["Mn", "4c", 0.5946, 0.25, 0], ["Sb", "4c", 0.9957, 0.25, 0], ["Sb", "4d", 0.2841, 0.4892, 0.25], ["Sb", "4d", 0.4338, 0.1333, 0.25]], "relaxed_in": "r²SCAN", "starting_structure": "a calculated one from the Alexandria database"}, "values": {"magnetic_order": "antiferromagnetic", "kind_of_order_is_decided_in_this_method": true, "net_moment_μB_per_formula_unit": 0.0, "site_moments_μB": {"Mn": [3.8, -3.8]}, "with_spin_orbit": {"sizes_of_spin_moments_μB": {"Mn": 3.8}}, "without_it_on_the_same_k_points": {"sizes_of_spin_moments_μB": {"Mn": 3.8}}, "list_of_orders": [{"order": "the ground state's order (spins opposed in all of the Mn–Mn pairs at 3.09 Å, all at 3.99 Å and all at 11.40 Å)", "energy_meV_per_magnetic_atom": -14.3}, {"order": "spins opposed in all of the Mn–Mn pairs at 3.09 Å, all at 3.99 Å and none at 11.40 Å", "energy_meV_per_magnetic_atom": -14.0}, {"order": "parallel spins", "energy_meV_per_magnetic_atom": 0}, {"order": "spins opposed in none of the Mn–Mn pairs at 3.09 Å, none at 3.99 Å and all at 11.40 Å", "energy_meV_per_magnetic_atom": 0.9}]}, "ground_state": {"method": "r²SCAN", "program": "dft", "energy_above_hull_meV_per_atom": 61}, "notes_on_the_results": {"notes": ["By their coarse meshes of k-points, the list's energies can be several meV off.", "Spins are opposed in all of the Mn–Mn pairs at 3.14 Å and in all at 3.97 Å. The spins form alternating (011) layers, 2.2 Å apart.", "This is the lowest state found from 16 collinear starts. The list's distances and energies, per Mn, are from rougher runs with fewer k-points, on the structure relaxed from parallel spins. With the two compared states relaxed and with the full k-points, this state lies 29 meV per Mn below parallel spins. The list leaves out further states, from +51 up.", "This order ends lower than in the list, after a relaxation that strains the crystal by up to 1.7% and shifts atoms by up to 0.05 Å."]}}